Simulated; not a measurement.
{"formula": "K2S3", "space_group": "Cmc2_1", "property": "Raman spectrum", "method": {"name": "harmonic modes at Γ, from force constants by displacements in r²SCAN+rVV10, and Born charges and Raman tensors by perturbation theory in r²SCAN, with Placzek's formula for a powder's areas at 532 nm and 300 K, off resonance", "program": "The DFT code, with our own scripts for the modes, their symmetries and their areas", "known_error": "In our tests on 40 insulators, half of 110 measured Raman lines were met within 1.4%, and nine in ten within 7%; the line of largest area was the one that is measured strongest in 8 of 10 crystals (whose spectra we took from memory), and no efficiency was set against a measured one."}, "notes": ["Strongest means of largest area. Widths aren't calculated, and a narrow line may stand taller.", "Only a few kinds of bond are examined in naming a mode's motion, so it may also stretch others.", "Stability away from Γ wasn't calculated.", "The remaining notes are on the crystal's structure and ground state.", "The gap in r²SCAN+rVV10 is typically 20 to 30% too narrow, by our tests."], "caution": "Some of these results are doubtful; see the notes after them.", "values": {"lines_allowed_by_symmetry": 27, "strongest_line_cm-1": 462, "strongest_line_percent_of_area": 35, "strongest_line_efficiency_1e-9_per_cm_per_sr": 1800, "total_efficiency_1e-9_per_cm_per_sr": 5100, "lines": [{"frequency_cm-1": 64, "symmetry": "A1", "area_percent_of_strongest": 21, "kinetic_energy_and_motion": "S 52%, K 48%"}, {"frequency_cm-1": 74, "symmetry": "A2", "area_percent_of_strongest": 9, "kinetic_energy_and_motion": "K 60%, S 40%"}, {"frequency_cm-1": 80, "symmetry": "B1", "area_percent_of_strongest": 4, "kinetic_energy_and_motion": "S 52%, K 48%"}, {"frequency_cm-1": 91, "symmetry": "A2", "area_percent_of_strongest": "<1", "kinetic_energy_and_motion": "K 79%, S 21%"}, {"frequency_cm-1": 101, "symmetry": "B1", "area_percent_of_strongest": "<1", "kinetic_energy_and_motion": "S 59%, K 41%"}, {"frequency_cm-1": 105, "symmetry": "A2", "area_percent_of_strongest": 2, "kinetic_energy_and_motion": "S 89%; shifts S₃ groups"}, {"frequency_cm-1": 107, "symmetry": "B2", "area_percent_of_strongest": 7, "kinetic_energy_and_motion": "K 65%, S 35%"}, {"frequency_cm-1": 107, "symmetry": "A1", "area_percent_of_strongest": "<1", "kinetic_energy_and_motion": "K 81%, S 19%"}, {"frequency_cm-1": 113, "symmetry": "A1", "area_percent_of_strongest": "<1", "kinetic_energy_and_motion": "K 98%"}, {"frequency_cm-1": 116, "symmetry": "B2", "area_percent_of_strongest": 1, "kinetic_energy_and_motion": "K 71%, S 29%"}, {"frequency_cm-1": 119, "symmetry": "A2", "area_percent_of_strongest": 4, "kinetic_energy_and_motion": "S 79%, K 21%; turns S₃ groups"}, {"frequency_cm-1": 128, "symmetry": "B2", "area_percent_of_strongest": 2, "kinetic_energy_and_motion": "K 88%"}, {"frequency_cm-1": 129, "symmetry": "A1", "area_percent_of_strongest": 1, "kinetic_energy_and_motion": "K 54%, S 46%"}, {"frequency_cm-1": 138, "symmetry": "B1", "area_percent_of_strongest": 5, "kinetic_energy_and_motion": "S 70%, K 30%; turns S₃ groups"}, {"frequency_cm-1": 139, "symmetry": "B2", "area_percent_of_strongest": 2, "kinetic_energy_and_motion": "S 50%, K 50%"}, {"frequency_cm-1": 161, "symmetry": "A1", "area_percent_of_strongest": 3, "kinetic_energy_and_motion": "S 89%; turns S₃ groups"}, {"frequency_cm-1": 164, "symmetry": "A2", "area_percent_of_strongest": 3, "kinetic_energy_and_motion": "S 71%, K 29%; turns S₃ groups"}, {"frequency_cm-1": 172, "symmetry": "B1", "area_percent_of_strongest": 1, "kinetic_energy_and_motion": "S 64%, K 36%"}, {"frequency_cm-1": 182, "symmetry": "B2", "area_percent_of_strongest": "<1", "kinetic_energy_and_motion": "K 51%, S 49%"}, {"frequency_cm-1": 189, "symmetry": "A1", "area_percent_of_strongest": 1, "kinetic_energy_and_motion": "K 56%, S 44%"}, {"frequency_cm-1": 194, "symmetry": "B2", "area_percent_of_strongest": "<1", "kinetic_energy_and_motion": "S 78%, K 22%; turns S₃ groups"}, {"frequency_cm-1": 243, "symmetry": "A1", "area_percent_of_strongest": 22, "kinetic_energy_and_motion": "S 94%; bends S₃ groups"}, {"frequency_cm-1": 249, "symmetry": "B2", "area_percent_of_strongest": 2, "kinetic_energy_and_motion": "S 92%; bends S₃ groups"}, {"frequency_cm-1": 446, "symmetry": "B1", "area_percent_of_strongest": 65, "kinetic_energy_and_motion": "S 100%; stretches S–S antisymmetrically"}, {"frequency_cm-1": 448, "symmetry": "A2", "area_percent_of_strongest": 1, "kinetic_energy_and_motion": "S 100%; stretches S–S antisymmetrically"}, {"frequency_cm-1": 459, "symmetry": "B2", "area_percent_of_strongest": 30, "kinetic_energy_and_motion": "S 100%; stretches S–S symmetrically"}, {"frequency_cm-1": 462, "symmetry": "A1", "area_percent_of_strongest": 100, "kinetic_energy_and_motion": "S 100%; stretches S–S symmetrically"}], "optical_modes_by_where_symmetry_allows_them": {"Raman": "6A2", "Raman and infrared": "8A1 + 5B1 + 8B2"}, "mean_electronic_permittivity": 3.87}, "structure": {"cell": {"a": 7.263, "b": 9.904, "c": 7.325}, "sites": [["K", "4a", 0, 0.077, 0], ["K", "4a", 0, 0.395, 0.2266], ["S", "4a", 0, 0.2956, 0.6811], ["S", "8b", 0.2298, 0.341, 0.8424]], "relaxed_in": "r²SCAN+rVV10", "starting_structure": "a measured one from the Crystallography Open Database"}, "ground_state": {"method": "r²SCAN+rVV10", "program": "dft", "energy_above_hull_meV_per_atom": 0, "magnetic_order": "none"}, "notes_on_the_results": {"notes": ["The line at 446 cm⁻¹ is 65% as strong as the strongest, so the calculation's error could make them change places.", "In the vibration at 462 cm⁻¹, with the largest move of an atom taken as 0.1 Å, the first-order changes of length include +0.14 Å for S–S (2.09 Å long) and −0.08 to +0.05 Å for K–S (3.08 to 3.47 Å long, and changing most at 3.47).", "For the three strongest lines, the sites with at least 15% of the kinetic energy are: S2 (53%) and S1 (47%) in the A1 line at 462 cm⁻¹; S1 (55%) and S2 (45%) in the B1 line at 446 cm⁻¹; S2 (55%) and S1 (45%) in the B2 line at 459 cm⁻¹. An element's sites are numbered in the structure's order.", "With a least direct gap of only 1.62 eV in r²SCAN+rVV10, the Raman strengths are rough, and in our test a gap of 1.2 eV gave ZnO the wrong strongest line. They grow fast as a gap narrows, so any error in the gap shows in them, and a laser of 2.33 eV that is near the real gap, or above it, gives other strengths, by resonance.", "Polar modes are given at their transverse frequencies, with only the Raman area that is scattered within about 15 cm⁻¹ of those. Their longitudinal and oblique waves scatter at other frequencies, up to 468 cm⁻¹, and are left out of the lines, the total and the shares.", "The remaining notes are on the crystal's structure and ground state.", "Learned potentials relaxed some other structures of this formula and put them higher, and DFT didn't calculate them, so one may still be lower."]}, "run_times": {"this_property": ["r²SCAN+rVV10 finite-difference Γ-point phonons with their ground state (10 atoms, 60 k-points): 46 s on 16 vCPUs (AMD EPYC).", "r²SCAN DFPT permittivity and Born charges with their ground state (10 atoms, 60 k-points, further k-points of its own for the field's response): 18 s on 16 vCPUs (AMD EPYC).", "r²SCAN DFPT Raman tensors and χ⁽²⁾ with their ground state (10 atoms, 4×4×4 k-mesh, 100-point k-mesh for the density and further k-points of its own for the field's response): 84 s on 16 vCPUs (AMD EPYC).", "Together these used 39 vCPU-minutes."]}}